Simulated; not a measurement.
{"formula": "WCrNiIr", "space_group": "Pmmm", "property": "Mössbauer parameters", "of": {"nucleus": "193Ir"}, "method": {"name": "r²SCAN", "program": "dft", "known_error": "These runs use the DFT code's usual PAW data, as the ground state did."}, "notes": ["The hyperfine field rests on the calculated magnetic order, leaves out its orbital and dipolar parts, which can be as large, and isn't given as a value. It has hardly been tested at this nucleus, and may be several times off.", "Spin–orbit coupling is left out, which can move the gradients at and beside W and Ir. In our tests it moved some heavy elements' by next to nothing, and Bi's in Bi₂Se₃ by over half.", "The gradients are those of the magnetic state, whose order, uneven filling of the orbitals or slight distortion can give a site a gradient or an asymmetry that the structure's symmetry forbids.", "The remaining notes are on the crystal's structure and ground state.", "r²SCAN puts the magnetic metals Cr, Fe and Co too low in energy beside many of their compounds, so one that has been made can seem unstable, most of all where that element is among its competing phases.", "r²SCAN can give a metal moments that are too large, or that the real one lacks, and can choose the wrong order."], "structure": {"cell": {"a": 3.696, "b": 3.699, "c": 3.834}, "sites": [["W", "1a", 0, 0, 0], ["Cr", "1f", 0.5, 0.5, 0], ["Ni", "1d", 0.5, 0, 0.5], ["Ir", "1g", 0, 0.5, 0.5]], "relaxed_in": "r²SCAN", "starting_structure": "a calculated one from the Alexandria database"}, "values": {"sites": {"Ir": {"isomer_shift_mm_per_s": 1.48, "quadrupole_splitting_mm_per_s": -1.79, "Vzz_1e21_V_per_m2": -11.6, "asymmetry": 0.03, "Vzz_axis": "along c", "contact_hyperfine_field_T": null}}}, "ground_state": {"method": "r²SCAN", "program": "dft", "energy_above_hull_meV_per_atom": 101, "magnetic_order": "ferromagnetic"}, "notes_on_the_results": {"notes": ["The parameters are for atoms at rest. Velocities are for the γ ray of 73 keV. The splitting has the sign of eQVzz, for the ground level's tabulated quadrupole moment Q of +751 mb (Stone, IAEA, INDC(NDS)-0833, 2021).", "At Ir the calculation gives a contact hyperfine field of −39.3 T, counted as positive along the crystal's net spin moment.", "By Löwdin's projections in the DFT code, Ir's d orbitals hold 7.91 electrons, and dxy + dx²−y² − (dxz + dyz)/2 − dz² is +0.05, with z along the axis of Vzz. These counts move charge from anions to cations, so they compare only between sites with like neighbours, and to about 0.03 electron. A positive imbalance makes Vzz more positive, but uneven p orbitals, which aren't counted, often outweigh it.", "The isomer shift is against Ir metal, from the density at the nucleus by a straight line that is fitted to the measured shifts of 7 sites. So few sites make the known error itself unsure, and five of them are complex ions, which we calculated in salts of our own choice."]}, "run_times": {"this_property": ["r²SCAN single point with electric field gradients (4 atoms, 19,404 k-points, spin-polarised): 63 s on 16 vCPUs (Intel Xeon).", "r²SCAN single point with electric field gradients on a coarser k-mesh as a check (4 atoms, 7,514 k-points, spin-polarised): 56 s on 16 vCPUs (Intel Xeon).", "r²SCAN single point (4 atoms, 4,056 k-points, spin-polarised): 56 s on 16 vCPUs (AMD EPYC).", "Together these used 47 vCPU-minutes."]}}